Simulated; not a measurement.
{"formula": "GeH3SCl3", "space_group": "Cm", "property": "band gap", "method": {"name": "HSE06, without phonons or spin–orbit coupling, but for the values that name the coupling", "program": "dft", "known_error": ""}, "notes": ["If this is a halide perovskite, its gap with the coupling is far too narrow: in our tests by 0.5 eV with germanium, and in static cubic cells by 1.1 to 2.1 with tin and 1.5 with lead.", "Coordinates of k are in the reciprocal axes of the conventional cell."], "caution": "The crystal's structure or ground state is in some doubt; see the notes after the results.", "structure": {"cell": {"a": 7.516, "b": 7.796, "c": 5.362, "beta": 91.31}, "sites": [["Ge", "2a", 0, 0, 0], ["H", "2a", 0.3828, 0, 0.3629], ["H", "4b", 0.1103, 0.3721, 0.33], ["S", "2a", 0.5442, 0, 0.4834], ["Cl", "2a", 0.9949, 0, 0.5639], ["Cl", "4b", 0.2206, 0.2203, 0.0418]], "relaxed_in": "r²SCAN+rVV10", "starting_structure": "a calculated one from the Alexandria database"}, "values": {"band_gap_eV": 2.75, "gap_type": "direct", "valence_top_at": "zone-boundary point k = (0, 1, 0.5)", "conduction_bottom_at": "zone-boundary point k = (0, 1, 0.5)", "least_direct_gap_eV": 2.75, "band_gap_with_spin_orbit_eV": 2.66}, "ground_state": {"method": "r²SCAN+rVV10", "program": "dft", "energy_above_hull_meV_per_atom": 26, "band_gap_eV": 2.29, "magnetic_order": "none"}, "notes_on_the_results": {"notes": ["The gap with spin–orbit coupling is HSE06's, less the 0.09 eV that the coupling takes from the gap in r²SCAN on this structure.", "The remaining notes are on the crystal's structure and ground state.", "The crystal's relaxation moved far from the starting structure.", "The crystal's relaxation began in space group P1 with 8 atoms in the primitive cell, and ended within 0.03 Å of the higher symmetry of space group Cm."]}, "run_times": {"this_property": ["HSE06 single point with band energies (8 atoms, 54 k-points, bands at 4 k-points): 12 s on 16 vCPUs (Intel Xeon).", "r²SCAN single point, 2 runs (8 atoms): 9 s (54 k-points) and 45 s (250 k-points) on 4 vCPUs (Intel Xeon).", "r²SCAN single point with band energies (8 atoms, 54 k-points, bands at 214 k-points): 10 s on 16 vCPUs (Intel Xeon).", "r²SCAN single point with band energies, 4 runs (8 atoms, 54 k-points): from 10 s (bands at 15 k-points) to 17 s (bands at 8 k-points) on 4 vCPUs (Intel Xeon), summing to 53 s.", "r²SCAN+SOC single point with band energies (8 atoms, 54 k-points, with a search for the band edges over many further k-points): 22 s on 16 vCPUs (Intel Xeon).", "Together these used 19 vCPU-minutes.", "Of these, the runs added for a study of the band edges with spin–orbit coupling (methods run: r²SCAN, r²SCAN+SOC) used 16 vCPU-minutes.", "A calculation may also rest on runs that weren't added for it."]}}